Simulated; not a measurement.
{"formula": "HfTiZn4", "space_group": "Pmmm", "property": "plasma frequency and Fermi velocity", "method": {"name": "r²SCAN", "program": "The DFT code and BoltzTraP2 26.3.1", "known_error": "In our tests on 28 metals, its plasma frequencies missed the measured ones by 13% in the median and were mostly too high, most of all in the magnets Fe and FeSn, at 1.7 and 2.6 times the measured."}, "notes": ["BoltzTraP2 interpolated the bands from 198 irreducible k-points. The sums over the Fermi surface are at 300 K, without spin–orbit coupling. The plasma frequency is Drude's, unscreened. All electrons are taken to have one mean free path λ, which isn't calculated. Correlations that make electrons heavier are left out.", "These are the figures of the magnetic order that is given, and can change much with that order.", "The remaining notes are on the crystal's structure and ground state.", "r²SCAN can give a metal moments that are too large, or that the real one lacks, and can choose the wrong order."], "values": {"plasma_frequency_eV": 3.68, "rms_fermi_velocity_1e5_m_per_s": 3.54, "resistivity_times_mean_free_path_1e-16_ohm_m2": 13.6, "lowest_plasma_frequency_eV": 2.47, "highest_plasma_frequency_eV": 5.31, "resistivity_times_mean_free_path_along_best_axis_1e-16_ohm_m2": 6.75, "resistivity_times_mean_free_path_along_worst_axis_1e-16_ohm_m2": 28.4}, "structure": {"cell": {"a": 3.007, "b": 4.261, "c": 7.386}, "sites": [["Hf", "1a", 0, 0, 0], ["Ti", "1g", 0, 0.5, 0.5], ["Zn", "2s", 0.5, 0, 0.3375], ["Zn", "2t", 0.5, 0.5, 0.1714]], "relaxed_in": "r²SCAN", "starting_structure": "a calculated one from the Alexandria database"}, "ground_state": {"method": "r²SCAN", "program": "dft", "energy_above_hull_meV_per_atom": 49, "magnetic_order": "antiferromagnetic"}, "notes_on_the_results": {"notes": ["The plasma frequency is 5.31 eV along a, 2.53 along c and 2.47 along b, with a root mean square of 3.68. On their own k-mesh, these sums have 0.65 states per eV and atom at the Fermi level.", "The resistivity times λ is 6.75 × 10⁻¹⁶ Ω m² along a, 26.5 along b and 28.4 along c, with a harmonic mean of 13.6."]}, "run_times": {"this_property": ["r²SCAN single point with band energies, 3 runs (12 atoms, 480 k-points, spin-polarised): from 27 s (bands at 80 k-points) to 56 s (bands at 320 k-points) on 16 vCPUs (Intel Xeon), summing to 2.2 min.", "BoltzTraP2, band interpolation and Boltzmann transport, 2 runs (12 atoms, 18 bands): 5 s (80 irreducible k-points) and 5 s (198 irreducible k-points) on 4 vCPUs (Intel Xeon).", "Together these used 35 vCPU-minutes."]}}